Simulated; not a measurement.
{"formula": "BaLaAuTe3", "space_group": "Cmcm", "property": "lattice thermal conductivity", "of": {"temperature_K": 300}, "method": {"name": "harmonic phonons by finite displacements in r²SCAN+rVV10", "program": "Our DFT code for the forces and phonopy 4.13 for the interpolation, with our own scripts for the force constants and sums", "known_error": "In our tests of r²SCAN, 11 of 136 crystals with a measured structure had an imaginary mode, and in 7 crystals whose lowest mode was at 20i to 73i cm⁻¹, VASP's lay within 9 cm⁻¹ of it."}, "notes": ["Wavevectors q are in the reciprocal axes of the conventional cell. After ≡ comes the shortest equivalent one.", "The values leave out spin–orbit coupling.", "The remaining notes are on the crystal's structure and ground state.", "Without spin–orbit coupling, a narrow gap in r²SCAN+rVV10 of a compound of Sb, Te, Hg or Tl can be too wide as well as too narrow.", "With spin–orbit coupling a gap in r²SCAN+rVV10 is usually too narrow, so it needn't be nearer the real one than the gap without."], "values": {"conductivity_W_per_m_K": null}, "structure": {"cell": {"a": 4.558, "b": 15.025, "c": 11.762}, "sites": [["Ba", "4c", 0, 0.2461, 0.25], ["La", "4a", 0, 0, 0], ["Au", "4c", 0, 0.5333, 0.25], ["Te", "4c", 0, 0.92, 0.25], ["Te", "8f", 0, 0.3553, 0.5614]], "relaxed_in": "r²SCAN+rVV10", "starting_structure": "a calculated one from the Alexandria database"}, "ground_state": {"method": "r²SCAN+rVV10", "program": "our DFT code", "energy_above_hull_meV_per_atom": 0, "magnetic_order": "none"}, "notes_on_the_results": {"notes": ["No conductivity was calculated, since the Boltzmann equation needs every phonon to be real.", "There are imaginary modes at 1 of the 6 wavevectors that were calculated. The lowest calculated mode is 7i cm⁻¹ at the zone-boundary point q = (1, 0, 0) ≡ (0, 1, 0). It has 45% of its kinetic energy on Te, 29% on Ba and 24% on La, and moves the atoms mostly along c. So the crystal would probably distort at 0 K, unless zero-point motion prevents it. Heat can make such a structure stable, which harmonic phonons can't show."]}, "run_times": {"this_property": ["Our DFT code, r²SCAN+rVV10 single point (12 atoms, 80 k-points): 33 s on 4 vCPUs (AMD EPYC).", "Our DFT code, r²SCAN+rVV10 single point, 55 runs: from 14 s (12 atoms, 80 k-points) to 53 s (24 atoms, 40 k-points) on 16 vCPUs (AMD EPYC), summing to 31 min.", "Our DFT code, r²SCAN DFPT permittivity and Born charges with their ground state (12 atoms, 81 k-points, further k-points of its own for the field's response): 95 s on 16 vCPUs (AMD EPYC).", "phonopy, phonon spectrum and thermal properties from given force constants (12 atoms): 3 s on 4 vCPUs (AMD EPYC).", "phonopy, phonon density of states from given force constants (12 atoms): 2 s on 4 vCPUs (AMD EPYC).", "Together these used 8.8 vCPU-hours."]}}